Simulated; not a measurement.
{"formula": "YNiSi3", "space_group": "Cmmm", "property": "relaxed structure and ground state", "method": {"name": "PBEsol", "program": "dft", "in_general": "The crystal is relaxed with density functional theory in a plane-wave PAW code, using PBEsol, a GGA functional, with spin. DFT starts from a learned potential's guess (PET-MAD or PET-OMat) where that lies near the starting structure, and from the starting structure too where the guess goes far. A few collinear magnetic orders are tried wherever a moment survives, and the relaxation keeps the starting symmetry unless such an order lowers it. All this is at 0 K, for perfectly ordered crystals, without zero-point energy, spin–orbit coupling, a Hubbard U or long-range dispersion forces."}, "structure": {"cell": {"a": 3.899, "b": 20.873, "c": 3.917}, "sites": [["Y", "4i", 0, 0.1691, 0], ["Ni", "4j", 0, 0.3897, 0.5], ["Si", "4i", 0, 0.4437, 0], ["Si", "4j", 0, 0.0563, 0.5], ["Si", "4j", 0, 0.2824, 0.5]], "relaxed_in": "PBEsol", "starting_structure": "a calculated one from the Materials Project", "before_relaxation": {"space_group": "Cmmm", "cell": {"a": 3.916, "b": 20.938, "c": 3.96}, "sites": [["Y", "4i", 0, 0.1688, 0], ["Ni", "4j", 0, 0.3902, 0.5], ["Si", "4i", 0, 0.4438, 0], ["Si", "4j", 0, 0.0562, 0.5], ["Si", "4j", 0, 0.2825, 0.5]]}}, "values": {"volume_Å3_per_atom": 15.94, "density_g_per_cm3": 4.83, "formation_energy_eV_per_atom": -0.784, "band_gap_eV": 0.0, "magnetic_order": "none"}, "notes_on_the_results": {"notes": ["Relaxed YNiSi₃: space group Cmmm, 10 atoms in the primitive cell, 15.94 Å³ per atom, 4.83 g/cm³", "Neighbours: Y has 10 Si (4 at 2.94, 4 at 3.06 and 2 at 3.07 Å) and 4 Ni at 3.02 Å. Ni has 5 Si (1 at 2.24, 2 at 2.25 and 2 at 2.26 Å) and 4 Y at 3.02 Å. Si1 has 2 Ni at 2.26 Å, 1 Si at 2.35 Å and 2 Y at 3.06 Å [4 more Si at 2.76 Å]. Si2 has 2 Ni at 2.25 Å, 1 Si at 2.35 Å and 2 Y at 3.06 Å [4 more Si at 2.76 Å]. Si3 has 1 Ni at 2.24 Å, 2 Si at 2.37 Å and 6 Y (4 at 2.94 and 2 at 3.07 Å). The shortest Y–Y distance is 3.90 Å and Ni–Ni 3.90 Å.", "Formation energy: −0.784 eV per atom, from hcp Y (space group P6_3/mmc), ferromagnetic fcc Ni (space group Fm-3m) and Si (space group Fd-3m).", "Magnetism: no moments. No lower state came from starting with parallel spins.", "Band gap (PBEsol): none, so it is a metal. The density of states at the Fermi level, averaged over about 0.1 eV, is 0.24 per eV per atom."]}, "run_times": {"this_calculation": ["PBEsol single point, 5 runs (10 atoms): from 6 s (60 k-points, spin-polarised) to 15 s (640 k-points) on 4 vCPUs (AMD EPYC), summing to 48 s.", "PBEsol relaxation (10 atoms, 240 k-points, 5 steps): 16 s on 4 vCPUs (AMD EPYC).", "PBEsol relaxation (10 atoms, 640 k-points, 4 steps): 7 s on 16 vCPUs (AMD EPYC).", "PBEsol single point with band energies (10 atoms, 280 k-points, bands at 270 k-points): 10 s on 16 vCPUs (AMD EPYC).", "Together these used 8.8 vCPU-minutes."]}}